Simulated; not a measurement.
{"formula": "Sc2RuAu", "space_group": "Fm-3m", "property": "relaxed structure and formation energy", "method": {"name": "r²SCAN", "program": "our DFT code", "known_error": "On alloys and other crystals with few anions or none in our tests, it missed measured formation enthalpies by 0.05 eV per atom and volumes by 1.5% on average. Its competing phases and elements may have used any of our builds. Put on one zero, their energies agreed within 0.13 meV per atom in nine of ten, but about one magnetic run in fifty ended in another state."}, "notes": ["A learned potential took the relaxation's first steps, and DFT finished it. No distortion of lower symmetry was looked for, except any that an order of spins or orbitals brings, so the crystal may be unstable against one.", "The values with spin–orbit coupling rest on a further run, with no atom moved. All the others leave it out. In our tests on six compounds, our DFT code and VASP differed by 0.01 eV per atom on average in the coupling's effect on the formation energy.", "The hull is built from a list of measured and predicted phases of these elements, in the same method. Most of those were relaxed by a learned potential and then loosely by DFT, which in a few left the potential's cell as it was.", "In our tests the cohesive energies of 22 transition metals missed by 0.4 eV per atom on average, and a compound carries its elements' errors in proportion.", "The states at the Fermi level are averaged over about 0.1 eV.", "The formation energy is relative to hcp Sc (ferromagnetic in r²SCAN, unlike the real metal; the moments lower that metal by about 40 meV per Sc atom), hcp Ru and fcc Au.", "The relaxed crystal is itself among the listed phases, one from the Materials Project."], "values": {"formation_energy_eV_per_atom": -0.711, "energy_above_hull_meV_per_atom": 86, "cohesive_energy_eV_per_atom": 5.15, "band_gap_eV": 0.0, "states_at_fermi_level_per_eV_per_atom": 0.54, "unenhanced_sommerfeld_coefficient_mJ_per_K2_per_mol_of_atoms": 1.27, "density_g_per_cm3": 9.11, "volume_Å3_per_atom": 17.69, "magnetic_order": "none", "formation_energy_with_spin_orbit_eV_per_atom": -0.73, "band_gap_with_spin_orbit_eV": 0.0, "states_at_fermi_level_with_spin_orbit_per_eV_per_atom": 0.6, "dimensions_of_bonding": 3, "is_polar": false, "nearest_neighbours_Å": {"Sc–Au": 2.84, "Sc–Ru": 2.84}, "neighbours": {"Sc": "4 Au at 2.84 Å, 4 Ru at 2.84 Å and 6 Sc at 3.28 Å", "Ru": "8 Sc at 2.84 Å and 6 Au at 3.28 Å", "Au": "8 Sc at 2.84 Å and 6 Ru at 3.28 Å"}, "lowest_mixture_of_other_formulas": [{"formula": "Sc3Ru2Au", "space_group": "P4/mmm", "share_of_atoms": 0.75, "formation_energy_eV_per_atom": -0.749, "structure_is_from": "OQMD"}, {"formula": "ScAu", "space_group": "Cmcm", "share_of_atoms": 0.25, "formation_energy_eV_per_atom": -0.86, "structure_is_by_analogy": true}], "energy_above_that_mixture_meV_per_atom": 65}, "structure": {"cell": {"a": 6.565}, "sites": [["Sc", "8c", 0.25, 0.25, 0.25], ["Ru", "4a", 0, 0, 0], ["Au", "4b", 0.5, 0.5, 0.5]], "relaxed_in": "r²SCAN", "before_relaxation": {"source": "a calculated one from the Materials Project", "space_group": "Fm-3m", "cell": {"a": 6.579}, "sites": [["Sc", "8c", 0.25, 0.25, 0.25], ["Ru", "4a", 0, 0, 0], ["Au", "4b", 0.5, 0.5, 0.5]]}}, "notes_on_the_results": {"notes": ["The crystal lies 86 meV per atom above another structure of this formula, one from Alexandria in space group P4/mmm. That structure has a formation energy of −0.797 eV per atom and 17.8 Å³ per atom, and is listed with 4 atoms in its primitive cell. On its own mesh of k-points, that structure's gap is zero in r²SCAN.", "The ScAu in the mixture lies 5 meV per atom below a measured form, which is in space group Pm-3m (COD 1510291).", "No lower state came from starting with parallel or opposed spins."]}, "run_times": {"relaxation_and_ground_state": ["Our DFT code, r²SCAN single point, 8 runs: from 4 s (4 atoms, 432 k-points, light settings) to 17 s (4 atoms, 5×5×5 k-mesh, spin-polarised) on 4 vCPUs, summing to 58 s.", "Our DFT code, r²SCAN relaxation, 2 runs (4 atoms, 5 steps): 6 s (8×8×8 k-mesh) and 14 s (14×14×14 k-mesh) on 4 vCPUs (AMD EPYC).", "Our DFT code, r²SCAN single point with band energies (4 atoms, 9×9×9 k-mesh, bands at 108 k-points): 7 s on 4 vCPUs (Intel Xeon 6975P-C).", "Our DFT code, r²SCAN single point with density of states (4 atoms, 2,000 k-points): 6 s on 4 vCPUs (AMD EPYC 9R45).", "Our DFT code, r²SCAN+SOC single point with density of states (4 atoms, 2,000 k-points): 26 s on 4 vCPUs (Intel Xeon Platinum 8488C).", "Together these used 7.8 vCPU-minutes."]}}